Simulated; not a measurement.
{"formula": "Na2PuO2Cl4", "space_group": "C2/m", "property": "band gap", "method": {"name": "HSE06, without phonons or spin–orbit coupling", "program": "dft", "known_error": "We have no test on such magnets, and in our tests on four magnetic dioxides of actinides HSE06 missed the measured gap by 0.3 eV on average."}, "notes": ["The least direct gap is taken within one spin.", "Spin–orbit coupling, which is left out, splits a partly filled f shell, and may change this gap markedly.", "Coordinates of k are in the reciprocal axes of the conventional cell.", "The remaining notes are on the crystal's structure and ground state.", "A partly filled 5f shell has several states in r²SCAN, and a calculation can end in one that is up to 0.1 eV per atom above the lowest, with another gap and another ranking of the magnetic orders.", "r²SCAN puts the filled 5f levels of plutonium too high and the empty ones too low, so the real gap may be much wider than r²SCAN's, as it was by 1.5 to 2 eV in our tests of three dioxides.", "r²SCAN can choose the wrong magnetic order, or give one to a crystal that really has none."], "caution": "The crystal's structure or ground state is in some doubt; see the notes after the results.", "structure": {"cell": {"a": 12.2, "b": 7.26, "c": 4.743, "beta": 94.5}, "sites": [["Na", "4i", 0.3145, 0, 0.2613], ["Pu", "2a", 0, 0, 0], ["O", "4i", 0.0857, 0, 0.7264], ["Cl", "8j", 0.1342, 0.2659, 0.2224]], "relaxed_in": "r²SCAN", "starting_structure": "a calculated one, made by putting other elements into a structure from the Materials Project or the Crystallography Open Database and relaxing it with the learned potential PET-OMat"}, "values": {"band_gap_eV": 2.83, "gap_type": "indirect", "valence_top_at": "zone-boundary point k = (0, 0, 0.5)", "conduction_bottom_at": "zone-boundary point k = (0.5, 0.5, 0)", "least_direct_gap_eV": 2.94, "least_direct_gap_at": "zone-boundary point k = (0, 0, 0.5)", "band_gap_with_spin_orbit_eV": null}, "ground_state": {"method": "r²SCAN", "program": "dft", "energy_above_hull_meV_per_atom": 33, "band_gap_eV": 1.42, "band_gap_with_spin_orbit_eV": 1.38, "magnetic_order": "ferromagnetic", "kind_of_order_is_decided_in_this_method": false}, "notes_on_the_results": {"notes": ["Both edges belong to the majority spin.", "HSE06 with spin–orbit coupling isn't set up here for magnets. The change that the coupling makes in r²SCAN would leave a gap of 2.79 eV, but what it does to this partly filled shell there needn't hold in HSE06.", "The remaining notes are on the crystal's structure and ground state.", "The ground state's moments on plutonium are the spins alone, without the orbital moments that spin–orbit coupling brings. The real moments on plutonium, and their order, may be quite different, or they may vanish.", "The magnetic order is undecided, since the lowest states are too close to rank with confidence.", "The gap depends on the order: in r²SCAN and on the same k-points, another state, with opposed spins and no net moment, has a gap that is 0.17 eV wider."]}, "run_times": {"this_property": ["HSE06 single point with band energies, 2 runs (9 atoms, 36 k-points, bands at 5 k-points, spin-polarised): 1.9 to 2.1 min each on 16 vCPUs (Intel Xeon).", "PBEsol+U single point, 3 runs (9 atoms, 12 k-points, spin-polarised): 9 to 29 s each on 4 vCPUs (Intel Xeon), summing to 50 s.", "PBEsol+U search for the lowest filling of the orbitals (9 atoms, 12 k-points, spin-polarised, light settings): 67 s on 4 vCPUs (Intel Xeon).", "Together these used 72 vCPU-minutes."]}}